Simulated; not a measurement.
{"formula": "Sc2IrAl3", "space_group": "R-3m", "property": "relaxed structure and formation energy", "method": {"name": "r²SCAN", "program": "dft", "known_error": "On alloys and other crystals with few anions or none in our tests, it missed measured formation enthalpies by 0.05 eV per atom and volumes by 1.5% on average. Its competing phases and elements may have used any of our builds. Put on one zero, their energies agreed within 0.13 meV per atom in nine of ten, but about one magnetic run in fifty ended in another state."}, "notes": ["A learned potential took the relaxation's first steps, and DFT finished it. No distortion of lower symmetry was looked for, except any that an order of spins or orbitals brings, so the crystal may be unstable against one.", "The values with spin–orbit coupling rest on a further run, with no atom moved. All the others leave it out.", "The hull is built from a list of measured and predicted phases of these elements, in the same method. Most of those were relaxed by a learned potential and then loosely by DFT, which in a few left the potential's cell as it was.", "In our tests the cohesive energies of 22 transition metals missed by 0.4 eV per atom on average, and a compound carries its elements' errors in proportion.", "The states at the Fermi level are averaged over about 0.1 eV.", "The formation energy is relative to hcp Sc (ferromagnetic in r²SCAN, unlike the real metal; the moments lower that metal by about 40 meV per Sc atom), fcc Ir and fcc Al."], "values": {"formation_energy_eV_per_atom": -0.815, "energy_above_hull_meV_per_atom": 56, "cohesive_energy_eV_per_atom": 5.14, "band_gap_eV": 0.0, "states_at_fermi_level_per_eV_per_atom": 0.62, "unenhanced_sommerfeld_coefficient_mJ_per_K2_per_mol_of_atoms": 1.45, "density_g_per_cm3": 5.9, "volume_Å3_per_atom": 17.02, "magnetic_order": "none", "formation_energy_with_spin_orbit_eV_per_atom": -0.81, "band_gap_with_spin_orbit_eV": 0.0, "states_at_fermi_level_with_spin_orbit_per_eV_per_atom": 0.63, "dimensions_of_bonding": 3, "is_polar": false, "nearest_neighbours_Å": {"Ir–Al": 2.61, "Sc–Al": 3.04}, "neighbours": {"Sc": "9 Al (3 at 3.04 and 6 at 3.09 Å), 3 Ir at 3.08 Å and 4 Sc (3 at 3.21 and 1 at 3.23 Å)", "Ir": "6 Al at 2.61 Å and 6 Sc at 3.08 Å [icosahedron]", "Al": "2 Ir at 2.61 Å, 4 Al at 2.64 Å and 6 Sc (2 at 3.04 and 4 at 3.09 Å) [icosahedron]"}, "lowest_mixture_of_other_formulas": [{"formula": "Sc6Ir5Al7", "space_group": "P6_3/mcm", "share_of_atoms": 0.6, "formation_energy_eV_per_atom": -1.045, "structure_is_from": "OQMD"}, {"formula": "ScAl2", "space_group": "Fd-3m", "share_of_atoms": 0.4, "formation_energy_eV_per_atom": -0.53, "structure_is_from": "the Materials Project"}], "energy_above_that_mixture_meV_per_atom": 24}, "structure": {"cell": {"a": 5.271, "c": 12.731}, "sites": [["Sc", "6c", 0, 0, 0.373], ["Ir", "3a", 0, 0, 0], ["Al", "9d", 0.5, 0, 0.5]], "relaxed_in": "r²SCAN", "before_relaxation": {"source": "a calculated one from the Alexandria database", "space_group": "R-3m", "cell": {"a": 5.297, "c": 12.764}, "sites": [["Sc", "6c", 0, 0, 0.3727], ["Ir", "3a", 0, 0, 0], ["Al", "9d", 0.5, 0, 0.5]]}}, "notes_on_the_results": {"notes": ["The crystal lies 56 meV per atom above another structure of this formula, one from OQMD in space group P6_3/mmc. That structure has a formation energy of −0.870 eV per atom and 17.0 Å³ per atom, and is listed with 12 atoms in its primitive cell. On its own mesh of k-points, that structure's gap is zero in r²SCAN.", "No lower state came from starting with parallel or opposed spins. The first, coarse run had moments, which died in the relaxation."]}, "run_times": {"relaxation_and_ground_state": ["The learned potential PET-MAD, first guess at the structure, which DFT may not use (6 atoms): 10 s on 4 vCPUs (Intel Xeon).", "r²SCAN single point, 10 runs: from 5 s (6 atoms, 7×7×7 k-mesh, light settings) to 40 s (12 atoms, 200 k-points, spin-polarised, light settings) on 4 vCPUs (Intel Xeon), summing to 2.9 min.", "r²SCAN single point, 2 runs (12 atoms, 200 k-points, spin-polarised, light settings): 8 to 11 s each on 16 vCPUs (AMD EPYC).", "r²SCAN relaxation, 2 runs (6 atoms, 7×7×7 k-mesh, spin-polarised, 5 steps): 5 to 7 s each on 16 vCPUs (AMD EPYC).", "r²SCAN single point with band energies (6 atoms, 432 k-points, bands at 247 k-points): 18 s on 4 vCPUs (Intel Xeon).", "r²SCAN single point with density of states (6 atoms, 6×6×6 k-mesh, 12×12×12 k-mesh for the density of states): 10 s on 4 vCPUs (Intel Xeon).", "r²SCAN+SOC single point with density of states (6 atoms, 6×6×6 k-mesh, 12×12×12 k-mesh for the density of states): 9 s on 16 vCPUs (AMD EPYC).", "Together these used 25 vCPU-minutes."]}}